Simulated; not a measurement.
{"formula": "YPaPu2N4", "space_group": "P2/m", "property": "relaxed structure and formation energy", "method": {"name": "r²SCAN", "program": "dft", "known_error": "On compounds of Pa to Cm in our tests, with or without rVV10, it missed over 50 measured formation enthalpies by 0.07 to 0.08 eV per atom and 147 volumes by 2.2% on average."}, "notes": ["A learned potential took the relaxation's first steps, and DFT finished it. No distortion of lower symmetry was looked for, except any that an order of spins or orbitals brings, so the crystal may be unstable against one.", "The values with spin–orbit coupling rest on a further run, with no atom moved and the spins started along c. All the others leave it out. With Pa to Cm we haven't tested the coupling's effect on the formation energy against measurement, and it can differ much between functionals and between programs.", "The hull is built from a list of measured and predicted phases of these elements, in the same method. Most of those were relaxed by a learned potential and then loosely by DFT, which in a few left the potential's cell as it was.", "In our tests the cohesive energies of 22 transition metals missed by 0.4 eV per atom on average, and a compound carries its elements' errors in proportion.", "In our tests the cohesive energies of Th to Cm missed by up to 1 eV per atom.", "The density takes Pu's mass number as 244.", "The states at the Fermi level are averaged over about 0.1 eV.", "A label such as Pu1 counts that element's sites, in the structure's order.", "Our list of phases has no other structure of this formula, so none was compared.", "Few compounds of Pa have been made, so a missing competing phase is likelier than usual.", "A partly filled 5f shell has several states in r²SCAN, and a calculation can end in one that is up to 0.1 eV per atom above the lowest, with another gap and another ranking of the magnetic orders. In our tests, r²SCAN's volumes for metals with moments on plutonium ran from 6% too small to 10% too large.", "The moments on plutonium are the spins alone, without the orbital moment, which opposes the spin and is usually as large or larger. The real moments on plutonium, and their order, may be quite different, and in many such metals they vanish. With five 5f electrons plutonium's real moment is about 1 μB at most, and with six it is zero, so a larger spin here doesn't mean a larger real moment.", "Protactinium and plutonium have no stable isotopes, so this crystal is radioactive.", "r²SCAN can give a metal moments that are too large, or that the real one lacks, and can choose the wrong order."], "caution": "Some of these results are doubtful; see the notes after them.", "structure": {"cell": {"a": 6.099, "b": 3.511, "c": 6.025, "beta": 109.19}, "sites": [["Y", "1a", 0, 0, 0], ["Pa", "1f", 0, 0.5, 0.5], ["Pu", "1e", 0.5, 0.5, 0], ["Pu", "1g", 0.5, 0, 0.5], ["N", "2m", 0.2253, 0, 0.7346], ["N", "2n", 0.2316, 0.5, 0.2557]], "relaxed_in": "r²SCAN", "before_relaxation": {"source": "a calculated one from the Alexandria database", "space_group": "P2/m", "cell": {"a": 6.043, "b": 3.508, "c": 6.047, "beta": 109.47}, "sites": [["Y", "1a", 0, 0, 0], ["Pa", "1f", 0, 0.5, 0.5], ["Pu", "1e", 0.5, 0.5, 0], ["Pu", "1g", 0.5, 0, 0.5], ["N", "2m", 0.2377, 0, 0.7399], ["N", "2n", 0.2455, 0.5, 0.2584]]}}, "values": {"formation_energy_eV_per_atom": -1.775, "energy_above_hull_meV_per_atom": 0, "cohesive_energy_eV_per_atom": 6.29, "band_gap_eV": 0.0, "states_at_fermi_level_per_eV_per_atom": 0.17, "unenhanced_sommerfeld_coefficient_mJ_per_K2_per_mol_of_atoms": 0.4, "density_g_per_cm3": 11.77, "volume_Å3_per_atom": 15.23, "magnetic_order": "antiferromagnetic", "kind_of_order_is_decided_in_this_method": true, "net_moment_μB_per_formula_unit": 0.0, "formation_energy_with_spin_orbit_eV_per_atom": -1.781, "band_gap_with_spin_orbit_eV": 0.0, "states_at_fermi_level_with_spin_orbit_per_eV_per_atom": 0.26, "dimensions_of_bonding": 3, "is_polar": false, "nearest_neighbours_Å": {"Pa–N": 2.35, "Y–N": 2.43, "Pu–N": 2.52}, "neighbours": {"Y": "6 N (2 at 2.43 and 4 at 2.45 Å), 4 Pa at 3.49 Å, 2 Y at 3.51 Å and 6 Pu (2 at 3.51 and 4 at 3.52 Å) [YN₆ octahedron, angles 85 to 95°]", "Pa": "6 N (2 at 2.35 and 4 at 2.39 Å), 4 Y at 3.49 Å, 2 Pa at 3.51 Å and 6 Pu (2 at 3.51 and 4 at 3.52 Å) [PaN₆ octahedron, angles 85 to 95°]", "Pu1": "6 N at 2.59 Å, 6 Pu (4 at 3.49 and 2 at 3.51 Å), 2 Pa at 3.51 Å and 4 Y at 3.52 Å [PuN₆ octahedron, angles 86 to 94°]", "Pu2": "6 N at 2.52 Å, 6 Pu (4 at 3.49 and 2 at 3.51 Å), 2 Y at 3.51 Å and 4 Pa at 3.52 Å [PuN₆ octahedron, angles 84 to 96°]", "N1": "2 Pa at 2.39 Å, 1 Y at 2.43 Å and 3 Pu (1 at 2.52 and 2 at 2.59 Å)", "N2": "1 Pa at 2.35 Å, 2 Y at 2.45 Å and 3 Pu (2 at 2.52 and 1 at 2.59 Å)"}, "lowest_mixture_of_other_formulas": [{"formula": "PaPu3N4", "space_group": "P2/c", "share_of_atoms": 0.6, "formation_energy_eV_per_atom": -1.671, "structure_is_from": "Alexandria"}, {"formula": "Y5PaN6", "space_group": "C2/m", "share_of_atoms": 0.3, "formation_energy_eV_per_atom": -1.956, "structure_is_from": "Alexandria"}, {"formula": "PaPuN2", "space_group": "R-3m", "share_of_atoms": 0.1, "formation_energy_eV_per_atom": -1.732, "structure_is_by_analogy": true}], "energy_above_that_mixture_meV_per_atom": -13}, "notes_on_the_results": {"notes": ["Through its 6 N, Y shares edges with 2 Y, 4 Pa and 6 Pu, and corners with 6 Pu. Through its 6 N, Pa shares edges with 4 Y, 2 Pa and 6 Pu, and corners with 6 Pu. Through its 6 N, Pu1 shares edges with 4 Y, 2 Pa and 6 Pu, and corners with 6 Pa. Through its 6 N, Pu2 shares edges with 2 Y, 4 Pa and 6 Pu, and corners with 6 Y.", "The formation energy is relative to hcp Y (ferromagnetic in r²SCAN, unlike the real metal; the moments lower that metal by about 40 meV per Y atom), tetragonal Pa, distorted δ-Pu (not its usual form, antiferromagnetic in r²SCAN, unlike the real metal) and N₂ molecules.", "It has no gap, as the valence and conduction bands overlap, by at least 0.23 eV. DFT can miss strong correlation in the 5f bands of protactinium and plutonium, so the real states at the Fermi level may be quite different.", "With spin–orbit coupling it has no gap, as the valence and conduction bands overlap by at least 0.17 eV. Without it there is none, as they overlap by at least 0.23 eV. The two overlaps come from different k-points, so a change in them needn't all be the coupling's.", "Its bands, in r²SCAN, touch or overlap only slightly, and that functional can close a real gap."]}, "run_times": {"relaxation_and_ground_state": ["The learned potential PET-OMat, first guess at the structure, which DFT may not use (8 atoms): 11 s on 4 vCPUs (AMD EPYC).", "r²SCAN single point, 8 runs (8 atoms, spin-polarised): from 52 s (80 k-points) to 2.4 min (250 k-points, light settings) on 4 vCPUs (Intel Xeon), summing to 12 min.", "r²SCAN single point, 12 runs (spin-polarised): from 33 s (16 atoms, 5×5×5 k-mesh, light settings) to 4.2 min (16 atoms, 336 k-points) on 16 vCPUs, summing to 20 min.", "r²SCAN relaxation, 2 runs (spin-polarised): 2.3 min (8 atoms, 336 k-points, 8 steps) and 3.7 min (16 atoms, 162 k-points, 6 steps) on 16 vCPUs (Intel Xeon).", "r²SCAN single point with band energies, 3 runs (16 atoms, 336 k-points, spin-polarised): from 73 s (bands at 45 k-points) to 2.5 min (bands at 34 k-points) on 16 vCPUs, summing to 5.4 min.", "r²SCAN single point with density of states (16 atoms, 80 k-points, 640-point k-mesh for the density of states, spin-polarised): 82 s on 16 vCPUs (Intel Xeon).", "r²SCAN+SOC single point with density of states (16 atoms, 80 k-points, 640-point k-mesh for the density of states): 15 min on 16 vCPUs (Intel Xeon).", "r²SCAN+SOC single point with band energies (16 atoms, 80 k-points, bands at 14 k-points): 8.5 min on 16 vCPUs (Intel Xeon).", "Together these used 16 vCPU-hours."]}}